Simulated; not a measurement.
{"series": "The residual resistivity of TiSi2 (C54) with Ir on sites of Ti", "what_changes": "their number", "about": "These values are gathered from the members' own records, and the series may have further members that aren't given here. A pair of members is compared in the methods that have both. The methods disagree on it if two put it in opposite orders, each by more than any stated margin, and it's otherwise too close to tell if one is within that margin. Signs are counted likewise. A percentage is null where the mean size is within the margin. Agreement between methods doesn't show that they're right.", "quantities": [{"quantity": "the residual resistivity, in µΩ·cm", "methods_and_checks": ["The Kubo–Greenwood formula on plane-wave DFT in VASP, with our own extrapolation from an added scattering rate η to none, in three random supercells of about 200 sites, with their atoms at rest after relaxations by a learned potential and then PBEsol. The cells' scatter leaves a value unsure by several per cent or more, in all the methods alike, so close members' order is unsure. We didn't calculate whether a crystal would hold so much disorder. We compared about 680 of our results with about 3 defects for each 100 sites, in PBEsol, with the dilute limit by another method and program, which they needn't match exactly. In hosts with ample carriers, about 530 defects with no spin gave a median of 0.99 times that limit, with four fifths between 0.78 and 1.22 times, and all between 0.3 and 2.5. Another 70 weak scatterers, whose limit is under 5 µΩ·cm, gave 0.8 to 2.3 times, and 34 that were run with spin 0.2 to 1.9. In semimetals and other hosts with few carriers, 46 gave 0.1 to 3.3 times. That leaves out the cases that we call unresolved and ten whose guests lay in another place, and no larger amount was compared. The functionals share these errors, so their spread is no bound on them. This method narrowly passed its lab check on crystals. r²SCAN (or PBEsol, for three with moments) was off by a factor of 1.32 on average, where our limit for passing is 1.35, against the measured residual resistivities of 21 crystals with 2 to 26% of vacancies or solutes. It gave 0.6 to 1.3 times the measured value, but 3.5 times for one nitride whose perfect crystal is unstable. It put in the right order all ten pairs that differ only in amount, and whose measured values differ by over 20%. None had interstitials or exchanged atoms, and none was of NiAl, TiN, Ru, Mo, Rh or Ir."], "members": [{"member": "2.9 for each 100 of all its sites, which is 9% of its Ti sites", "r²SCAN": 111.0, "PBEsol": 111.0, "LDA": 111.0}, {"member": "11.9 for each 100 of all its sites, which is 36% of its Ti sites", "note": "A cell changed its shape by 4%, which a film's surroundings might not allow.", "r²SCAN": 286.0, "PBEsol": 275.0, "LDA": 274.0}], "agreement": {"margin": 2.0, "all methods": {"on_each_member's_sign": {"agree": 2, "disagree": 0}, "on_each_pair's_order": {"agree": 1, "disagree": 0}}, "PBEsol against r²SCAN": {"on_each_member's_sign": {"agree": 2, "disagree": 0}, "on_each_pair's_order": {"agree": 1, "disagree": 0}, "mean_difference": -5.5, "mean_absolute_difference_as_percent_of_the_mean_size": 2.8, "mean_absolute_difference_in_changes_between_members_as_percent_of_their_mean_size": 6.3}, "LDA against r²SCAN": {"on_each_member's_sign": {"agree": 2, "disagree": 0}, "on_each_pair's_order": {"agree": 1, "disagree": 0}, "mean_difference": -6.0, "mean_absolute_difference_as_percent_of_the_mean_size": 3.0, "mean_absolute_difference_in_changes_between_members_as_percent_of_their_mean_size": 6.9}}}]}